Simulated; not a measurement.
{"step": "CH3C(CH)OH* → CH3C(C)OH* + H*", "face": "Rh(211)", "about": "Part of a network of reactions for the thermal atomic layer deposition of Rh on itself. The slab was cut from the crystal at rev-vdW-DF2's lattice (a = 3.811 Å), and is 8.4 Å thick, with its lowest 50% of atoms held. It has (111) terraces three atoms wide, between (100) steps. In rev-vdW-DF2's tests of this slab with Cl, CO and an adatom, a finer k-mesh than the energies' moved an energy of adsorption by up to 0.02 eV (1.3%), a wider cell (where the site was the same) by 0.006 eV (0.4%), and more held layers by 0.03 eV (1.7%), where the percentages are of those energies' mean size. The clean slab has no moment in rev-vdW-DF2, but r²SCAN+rVV10 has a magnetic state that is 2 meV an atom lower, which isn't used.", "method": "Plane-wave PAW DFT in our DFT code. rev-vdW-DF2 made the structures and vibrations, from starts that learned potentials proposed, and r²SCAN+rVV10, optB88-vdW and RPBE are single points on those structures. optB88-vdW is close kin to rev-vdW-DF2, so their agreement shows little, and RPBE has no dispersion, so it binds large fragments too weakly. A star marks what is adsorbed. Each fragment is alone in its cell on a clean face, where a film that grows is crowded and rough. Energies are electronic, with no zero-point energy unless they say so. The slab is Rh72, with its lowest 36 atoms held, in a cell of 1.07 nm² by 25 Å, with a dipole correction. Its k-mesh is 2×2 shifted for structures and 3×3 for energies, which are extrapolated from a Gaussian smearing of 0.2 eV. Each energy had a search for lower electronic states. rev-vdW-DF2's also tested for a magnet, and the other methods have spin only where it found one. Wavenumbers are with the slab held still, so by the reduced mass the stretch of a bond to one of its atoms is too low, by up to about half where that atom is much the lighter. Reactants and products are each at their lowest found, and apart, from runs that aren't among those timed here. Atoms count as bonded within 1.22 times the sum of their covalent radii plus 0.1 Å, and hollows of different stacking aren't told apart.", "search": "The learned potential PET-MAD began 18 scans and 40 guesses with the bonds half made, and refined the lowest, which it also tried at 24 other places. Another learned potential climbed from 32 copies of the lowest tops. DFT tried 4 of the lowest paths, and a lower one may exist. Moves between sites and conformers are taken to be faster than the step. One calculator jumped between all these structures, which is the likely cause of any warning on its trajectory's energy.", "known_errors": ["Against 15 barriers of small molecules on Ru, Rh, Ir and NiAl, derived from measurements (three are those of functionals that match molecular beams, one of them RPBE), the mean absolute error was 0.41 eV (46% of the mean size) in rev-vdW-DF2, 0.50 (55%) in r²SCAN+rVV10, 0.35 (39%) in optB88-vdW and 0.16 (18%) in RPBE. On average rev-vdW-DF2 put the 7 from the gas 0.56 eV (77%) too low, the 5 splittings on the surface 0.29 eV (31%) too low and the 3 recombinations 0.28 eV (22%) too high. In rev-vdW-DF2, 29 differences between them of over 0.2 eV (0.87 on average) were 58% off, and 86% had the right sign. So rev-vdW-DF2 missed our pass mark (0.2 eV and 25%, with differences under 50% off and 85% right in sign). RPBE met it. Trends between faces are barely tested. No measured case had a halogen, a precursor or a large ligand, or was on Mo or a silicide.", "A random 162 steps were searched again on PET-MAD alone, about three times as hard and from another seed. In rev-vdW-DF2 its top was over 0.1 eV lower (about 14% of a typical barrier) in 24, and that much higher in 11. Only 10 of the lower ones were converged saddles that lead to the products, and those were at most 0.5 eV lower.", "As a test of the program alone, VASP made r²SCAN+rVV10 single points on the same structures for 1099 steps of smaller fragments without spin. Its barriers differed from our DFT code's by a mean 0.004 eV (0.6% of their mean size), and by at most 0.03."], "outcome": "The top is a saddle that was converged on DFT's forces, with a negative curvature along its mode. DFT relaxations from its two sides gave the structures before and after it. Those could stop at 0.05 eV/Å, so either may be a shelf and no true minimum.", "top_above_the_reactants_eV": {"rev-vdW-DF2": 0.48, "r²SCAN+rVV10": 0.46, "optB88-vdW": 0.59, "RPBE": 0.58, "range": "0.13 eV, 25% of their mean size (0.13 eV without RPBE)"}, "reaction_energy_eV": {"rev-vdW-DF2": -0.3, "r²SCAN+rVV10": -0.44, "optB88-vdW": -0.15, "RPBE": 0.03, "range": "0.47 eV, 204% of their mean size (0.29 eV without RPBE)", "signs": "too near zero to tell"}, "rates": {"about": "By transition-state theory, at kT/h over the highest in free energy of the top and the two sides, with no tunnelling, diffusion or count of equivalent paths. Where two fragments meet, a constant is per site, and is to be multiplied by both coverages. The adsorbate's atoms vibrate harmonically on a rigid slab, with imaginary modes and those under 50 cm⁻¹ raised to that, which understates the entropy of what is loosely bound.", "°C": [200, 300, 400], "forward": {"rev-vdW-DF2_zero_point_change_to_the_top_eV": -0.14, "rev-vdW-DF2_prefactor_over_the_top_at_300_°C_per_s": "5.3e+12", "log10_rate_constant_per_s": {"rev-vdW-DF2": [9.0, 9.7, 10.2], "r²SCAN+rVV10": [9.2, 9.9, 10.4], "optB88-vdW": [7.9, 8.8, 9.5], "RPBE": [8.0, 8.9, 9.5], "range": [1.3, 1.1, 0.9], "range_without_RPBE": [1.3, 1.1, 0.9]}}, "backward": {"rev-vdW-DF2_zero_point_change_to_the_top_eV": 0.02, "rev-vdW-DF2_prefactor_over_the_top_at_300_°C_per_s": "7.2e+12", "log10_rate_constant_per_s": {"rev-vdW-DF2": [4.3, 5.8, 6.9], "r²SCAN+rVV10": [3.0, 4.8, 6.0], "optB88-vdW": [4.8, 6.3, 7.3], "RPBE": [6.8, 7.9, 8.7], "range": [3.8, 3.1, 2.7], "range_without_RPBE": [1.8, 1.5, 1.3]}}}, "in_rev-vdW-DF2": {"apart": {"CH3C(CH)OH*": "C to 2 Rh; C to 1 Rh", "CH3C(C)OH*": "C to 4 Rh; C to 1 Rh", "H*": "H to 2 Rh"}, "along_the_path": {"before": {"eV_against_the_top_on_the_structures_mesh": -0.11, "parting_C1–H2_Å": 1.19, "bonded": "C to 3 Rh; H to 1 Rh; C to 1 Rh"}, "top": {"eV_against_the_top_on_the_structures_mesh": 0.0, "parting_C1–H2_Å": 1.5, "bonded": "C to 3 Rh; H to 1 Rh; C to 1 Rh"}, "after": {"eV_against_the_top_on_the_structures_mesh": -0.68, "parting_C1–H2_Å": 3.12, "bonded": "C to 3 Rh; H to 2 Rh; C to 1 Rh"}}, "at_the_top": {"bonds_to_the_slab_Å": {"C1–Rh(s)": [2.0, 2.01, 2.06], "H2–Rh(s)": [1.64], "C3–Rh(s)": [2.37]}, "own_bonds_Å": {"C1–C3": 1.42, "C3–C4": 1.5, "C4–H5": 1.1, "C4–H6": 1.1, "C4–H7": 1.1, "C3–O8": 1.36, "O8–H9": 0.99}, "bader_charge_e": -0.17, "bader_charges_e": {"C1": -0.33, "H2": 0.0, "C3": 0.53, "C4": 0.04, "H5": 0.03, "H6": 0.04, "H7": 0.04, "O8": -1.06, "H9": 0.55}, "work_function_eV": {"clean": 5.15, "with_it": 4.75}, "d_band_centre_of_the_bonded_atoms_when_clean_eV": -1.68, "largest_move_of_a_slab_atom_Å": 0.11, "wavenumbers_cm-1": "715i 58 84 132 169 215 275 370 393 455 531 587 616 873 989 994 1160 1270 1351 1386 1417 1445 1835 2932 3000 3055 3319", "structure_Å": "C1 0.00 0.00 1.03; H2 -0.58 1.25 1.63; C3 0.72 -0.59 2.10; C4 1.31 0.17 3.25; H5 0.63 0.09 4.12; H6 2.27 -0.27 3.54; H7 1.45 1.22 2.99; O8 0.64 -1.92 2.34; H9 0.16 -2.35 1.59; Rh(s) -0.70 -0.90 -0.62; Rh(s) -0.37 1.72 0.07; Rh(s) 1.82 -0.06 0.07"}}, "run_times": ["a search for a fragment's poses with the learned potential PET-MAD (81 atoms): 502 s on 16 vCPUs (Intel Xeon).", "a search for a step's saddles with the learned potential PET-MAD (81 atoms): 468 s on 16 vCPUs (AMD EPYC).", "rev-vdW-DF2 search for a saddle and its ends in our DFT code, with the learned potential PET-MAD choosing the steps, 2 runs (81 atoms): 378 to 924 s each on 16 vCPUs (AMD EPYC).", "rev-vdW-DF2 relaxation of a slab in our DFT code (72 atoms): 34 s on 16 vCPUs (AMD EPYC).", "rev-vdW-DF2 single point on a slab in our DFT code, with a search for lower electronic states, 3 runs (72 to 81 atoms): 25 to 638 s each on 16 vCPUs (AMD EPYC, Intel Xeon).", "r²SCAN+rVV10 single point on a slab in our DFT code, with a search for lower electronic states, 2 runs (72 to 81 atoms): 122 to 184 s each on 16 vCPUs (AMD EPYC).", "optB88-vdW single point on a slab in our DFT code, with a search for lower electronic states, 2 runs (72 to 81 atoms): 38 to 51 s each on 16 vCPUs (AMD EPYC).", "RPBE single point on a slab in our DFT code, with a search for lower electronic states, 2 runs (72 to 81 atoms): 29 to 52 s each on 16 vCPUs (AMD EPYC, Intel Xeon).", "searches for saddles and their ends with a learned potential, and not DFT (81 atoms): 12 s on one shared H100.", "rev-vdW-DF2 force constants of an adsorbate by finite differences in our DFT code, 2 runs (81 atoms): 445 to 500 s each on 16 vCPUs (AMD EPYC)."]}